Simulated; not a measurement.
{"formula": "NiPd4Pt4", "space_group": "I4/mmm", "property": "band gap", "method": {"name": "HSE06, without phonons or spin–orbit coupling", "program": "dft", "known_error": "In our tests HSE06 closed several narrow gaps, of up to 0.3 eV, and an optical one of 0.75 eV. A zero can also be false where the real crystal has a lower symmetry."}, "notes": ["The remaining notes are on the crystal's structure and ground state.", "r²SCAN can give a metal moments that are too large, or that the real one lacks, and can choose the wrong order."], "caution": "The crystal's structure or ground state is in some doubt; see the notes after the results.", "values": {"band_gap_eV": 0.0}, "structure": {"cell": {"a": 8.269, "c": 3.874}, "sites": [["Ni", "2a", 0, 0, 0], ["Pd", "8i", 0.3301, 0, 0], ["Pt", "8h", 0.3372, 0.3372, 0]], "relaxed_in": "r²SCAN", "starting_structure": "a calculated one from the Alexandria database"}, "ground_state": {"method": "r²SCAN", "program": "dft", "energy_above_hull_meV_per_atom": 38, "band_gap_eV": 0.0, "band_gap_with_spin_orbit_eV": 0.0, "magnetic_order": "ferromagnetic", "kind_of_order_is_decided_in_this_method": false}, "notes_on_the_results": {"notes": ["Neither spin has a gap at the Fermi level in HSE06.", "The remaining notes are on the crystal's structure and ground state.", "The magnetic order is undecided, since the lowest states are too close to rank with confidence."]}, "run_times": {"this_property": ["HSE06 single point with band energies (9 atoms, 192 k-points, bands at 2 k-points, spin-polarised): 6.7 min on 16 vCPUs (Intel Xeon).", "HSE06 single point (9 atoms, 192 k-points, spin-polarised): 63 s on 16 vCPUs (AMD EPYC).", "Together these used 2.1 vCPU-hours."]}}